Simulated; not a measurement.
{"material": "amorphous La₅₅Hf₂₇Zr₁₈ oxide", "family": "amorphous high-κ oxides", "design": {"base": "La", "second": "Hf", "second_percent": 27, "third": "Zr", "third_percent": 18, "fourth": null, "fourth_percent": 0, "nitrogen": 0}, "nominal_atomic_percent": {"Hf": 9.91, "La": 20.18, "O": 63.3, "Zr": 6.61}, "method": "One cell of this glass, which learned potentials quenched from the melt and DFT then relaxed. One cell's values scatter about the glass's. Springs kept the hot anions from pairing. So fast a quench leaves more disorder than a real glass has, and the composition may really crystallise or unmix. VASP then calculated the cells in r²SCAN+rVV10 at one k-point, without spin. A cell counts as relaxed if no force is over 0.15 eV/Å. A learned potential proposes how the ions follow a strain or a field, and directions in which it slides are pinned. That can leave one cell's modulus a fifth too high. The moduli are Voigt's averages, an upper bound. Neighbours are counted within 1.32 times the cation's usual distance to its three nearest anions, and their means are over the cations. The mean bond length averages each kind of bond's median. The formation energy is from the elements' crystals and molecules, whose runs had their own cutoff and k-meshes, with no correction. The electrons' responses are plain r²SCAN's. The spectrum is of independent electrons on a finer mesh, with the empty bands raised by HSE06's shift. Tauc's line is fitted where α is 30,000 to 200,000 per cm, and no gap is given where it ends well below the cells' lowest transitions. The index is at 633 nm, from ε∞ in a finite field, with that spectrum's dispersion.", "check_against_measurements": {"summary": "Against measurements on dense films and bulk glasses of oxides and oxynitrides, this method's mean error, and its root-mean-square error in a change, were: density 1% low and 5% (45 cases); Young's modulus 18% low and 21% (29 cases); index 1% high and 3% (34 cases); dielectric constant κ 3% low and 37% (76 cases); Tauc gap 13% low and 23% (31 cases, and 1 with no value). Over amorphous materials of all sorts, they were 1% high and 2% for 50 bond lengths, and 1% high and 13% for 53 coordination numbers. No formation energy or thermal conductivity was compared.", "properties": {"density": {"bar": "met", "least_change_taken_as_resolved": "12%"}, "Young's modulus": {"bar": "missed, with an error in a change of 21% (23% among films), against a bar of 11% and 64% for predicting no change", "least_change_taken_as_resolved": "26%"}, "refractive index": {"bar": "missed, with an error in a change of 4.1% among films, against a bar of 3.5% and 19% for predicting no change", "least_change_taken_as_resolved": "7%"}, "dielectric constant κ": {"bar": "missed, with an error in a change of 37% (45% among films), against a bar of 15% and 90% for predicting no change", "least_change_taken_as_resolved": "57%"}, "Tauc gap": {"bar": "missed, with an error in a change of 23%, against a bar of 9% and 39% for predicting no change", "least_change_taken_as_resolved": "26%"}, "mean bond length": {"bar": "missed, with an error in a change of 2.7% among films, against a bar of 2% and 22% for predicting no change", "least_change_taken_as_resolved": "4%"}, "mean coordination number": {"bar": "missed, with an error in a change of 13% (15% among films), against a bar of 10% and 69% for predicting no change", "least_change_taken_as_resolved": "17%"}}}, "known_limit": "In the comparison with measurements, five of nine films with much La or Zr had a calculated κ of 1.6 to 1.8 times the measured one, though two of LaLuO₃ had a third too little. So a rise in κ that comes from adding either may not be real.", "atoms_in_the_cell": {"Hf": 10, "La": 20, "O": 64, "Zr": 7}, "density_g_per_cm3": 6.775, "youngs_modulus_gpa": 101.53, "mean_coordination": 6.541, "mean_bond_length_angstrom": 2.325, "formation_energy_ev_per_atom": -3.748, "static_dielectric_constant": 23.947, "refractive_index": 2.067, "tauc_gap_ev": 5.269, "bulk_modulus_gpa": 89.488, "shear_modulus_gpa": 38.725, "electronic_dielectric_constant": 4.145, "hse06_gap_between_levels_at_gamma_ev": 5.143, "failures": [], "structure_from_the_learned_potential": {"cubic_cell_side_angstrom": 11.575, "positions_angstrom": {"Hf": [[4.373, 3.81, 9.001], [7.279, 6.745, 10.349], [7.168, 7.832, 5.849], [0.633, 3.644, 4.835], [4.783, 8.918, 2.911], [5.129, 10.519, 6.054], [6.89, 4.551, 7.187], [8.457, 9.792, 8.032], [9.851, 6.446, 8.481], [9.317, 4.844, 4.92]], "La": [[7.709, 3.467, 11.196], [11.193, 0.218, 5.989], [3.646, 2.238, 5.919], [1.458, 5.721, 7.482], [10.687, 8.029, 4.956], [4.494, 7.602, 8.376], [10.478, 8.689, 0.16], [4.559, 5.359, 1.0], [2.207, 0.404, 8.737], [1.704, 2.812, 1.032], [8.147, 6.972, 2.214], [3.95, 6.002, 4.476], [0.991, 6.193, 2.37], [10.179, 3.03, 7.977], [2.229, 10.883, 0.684], [7.763, 1.238, 5.313], [10.651, 0.441, 10.463], [6.419, 9.891, 11.542], [9.986, 2.228, 2.536], [5.479, 0.726, 2.67]], "O": [[8.929, 5.396, 10.103], [2.14, 7.787, 8.539], [11.082, 7.285, 9.964], [11.059, 5.74, 4.226], [10.039, 2.88, 4.922], [11.24, 4.854, 9.047], [6.344, 0.677, 0.432], [3.543, 1.364, 1.357], [6.065, 6.391, 6.665], [0.368, 3.617, 2.832], [3.915, 0.027, 10.373], [5.925, 2.342, 9.671], [8.222, 7.653, 8.631], [6.32, 5.057, 9.189], [8.923, 8.968, 6.212], [5.762, 5.562, 3.055], [8.909, 5.286, 7.042], [1.868, 7.546, 5.151], [6.948, 5.66, 0.421], [11.178, 7.386, 7.308], [10.127, 9.832, 9.135], [8.784, 0.108, 7.24], [3.483, 5.504, 8.634], [8.483, 6.782, 4.666], [0.462, 0.679, 2.016], [1.236, 1.248, 10.888], [3.384, 11.541, 6.499], [9.904, 10.913, 0.844], [0.998, 10.12, 10.237], [9.877, 0.225, 4.009], [5.607, 7.874, 10.392], [10.185, 3.358, 0.222], [6.28, 11.13, 4.508], [2.386, 4.468, 5.487], [6.478, 9.317, 7.144], [3.042, 2.531, 8.26], [0.74, 9.336, 1.595], [5.252, 2.544, 4.182], [8.2, 8.118, 11.48], [5.123, 3.694, 7.063], [11.36, 4.4, 6.475], [3.872, 8.958, 6.682], [8.788, 1.837, 9.781], [1.223, 1.848, 5.362], [11.492, 1.165, 8.219], [1.007, 10.11, 7.176], [2.953, 4.841, 2.557], [6.508, 8.606, 1.959], [1.173, 5.069, 0.309], [7.847, 2.72, 7.448], [5.903, 3.29, 1.315], [7.677, 1.891, 3.031], [5.988, 0.608, 6.991], [7.368, 4.066, 5.211], [3.846, 3.52, 10.988], [0.46, 10.073, 4.517], [3.596, 7.42, 2.544], [10.475, 6.421, 1.066], [4.465, 10.263, 1.456], [5.726, 8.239, 4.617], [9.915, 8.717, 2.823], [7.322, 10.795, 9.419], [8.645, 4.513, 2.967], [3.725, 10.132, 4.256]], "Zr": [[0.502, 8.849, 8.745], [2.263, 9.463, 5.548], [10.976, 10.596, 2.667], [4.724, 1.589, 11.273], [6.666, 3.748, 3.222], [10.906, 5.146, 11.134], [7.195, 1.087, 8.613]]}}, "structure_relaxed_by_dft": {"cubic_cell_side_angstrom": 11.512, "positions_angstrom": {"Hf": [[4.399, 3.82, 9.058], [7.196, 6.706, 10.308], [7.16, 7.774, 5.801], [1.027, 4.084, 4.576], [4.797, 8.789, 2.78], [5.109, 10.402, 5.988], [6.86, 4.543, 7.14], [8.405, 9.739, 7.988], [9.779, 6.329, 8.475], [9.423, 4.738, 4.946]], "La": [[7.68, 3.457, 11.161], [11.394, 0.511, 5.655], [3.678, 2.26, 5.983], [1.459, 5.465, 7.802], [10.693, 8.026, 5.018], [4.484, 7.605, 8.322], [10.408, 8.627, 11.456], [4.523, 5.336, 1.071], [2.172, 0.465, 8.695], [1.567, 2.761, 1.067], [8.253, 6.9, 2.229], [3.884, 6.205, 4.705], [1.045, 6.727, 2.289], [10.073, 2.905, 7.772], [2.243, 10.777, 0.6], [7.701, 1.252, 5.347], [10.599, 0.537, 10.477], [6.518, 9.871, 0.005], [9.818, 2.188, 2.527], [5.385, 0.656, 2.751]], "O": [[8.903, 5.402, 10.177], [2.144, 7.73, 8.362], [11.18, 7.093, 9.853], [11.071, 5.745, 4.05], [9.718, 2.663, 5.151], [11.096, 4.628, 9.02], [6.311, 0.693, 0.513], [3.441, 1.323, 1.422], [5.981, 6.364, 6.609], [0.23, 3.269, 2.912], [3.884, 0.098, 10.329], [5.896, 2.357, 9.728], [8.149, 7.538, 8.546], [6.351, 5.028, 9.184], [8.854, 8.951, 6.161], [5.533, 5.451, 3.165], [8.91, 5.141, 7.056], [1.797, 7.674, 4.682], [6.815, 5.647, 0.47], [11.091, 7.254, 7.262], [10.059, 9.649, 9.11], [8.652, 0.125, 7.29], [3.54, 5.554, 8.882], [8.531, 6.679, 4.731], [0.369, 0.564, 1.73], [1.253, 1.306, 10.755], [3.244, 11.359, 6.356], [9.705, 10.757, 0.749], [1.041, 10.079, 10.048], [9.848, 0.177, 3.882], [5.58, 7.896, 10.342], [10.232, 3.259, 0.242], [6.329, 11.016, 4.546], [2.592, 4.669, 5.882], [6.403, 9.227, 7.127], [2.964, 2.65, 8.305], [0.747, 9.144, 1.461], [5.224, 2.486, 4.24], [8.183, 8.046, 11.415], [5.101, 3.683, 7.127], [11.305, 4.421, 6.198], [3.846, 8.713, 6.377], [8.718, 1.813, 9.755], [1.435, 2.168, 5.18], [11.461, 1.103, 8.073], [0.87, 9.96, 6.916], [2.398, 4.958, 3.219], [6.56, 8.527, 1.961], [1.244, 5.105, 0.394], [7.703, 2.685, 7.46], [5.817, 3.274, 1.349], [7.538, 1.843, 3.034], [5.796, 0.572, 7.03], [7.341, 4.09, 5.205], [3.803, 3.531, 11.036], [0.558, 10.183, 4.274], [3.598, 7.31, 2.279], [10.392, 6.434, 1.017], [4.479, 10.155, 1.368], [5.757, 8.198, 4.531], [9.943, 8.592, 2.833], [7.242, 10.686, 9.385], [8.612, 4.422, 2.962], [3.823, 10.13, 4.081]], "Zr": [[0.508, 8.795, 8.541], [2.27, 9.534, 5.347], [10.84, 10.476, 2.542], [4.685, 1.62, 11.326], [6.603, 3.72, 3.274], [10.917, 5.09, 11.131], [7.088, 1.051, 8.608]]}}, "run_times": ["melt and quench on the learned potential PET-MAD-S 1.6 (with VASP's single points, to correct its pressure), 6 runs (98 to 101 atoms): 8,328 to 14,614 s each on 4 vCPUs (AMD EPYC).", "r²SCAN+rVV10 relaxation in VASP, 6 runs (98 to 101 atoms): 490 to 8,984 s each on 16 vCPUs (AMD EPYC, Intel Xeon).", "r²SCAN response to a field in VASP, 4 runs (98 to 101 atoms): 2,161 to 4,485 s each on 16 vCPUs (AMD EPYC, Intel Xeon).", "r²SCAN+rVV10 force constants in VASP, 4 runs (98 to 101 atoms): 813 to 2,324 s each on 16 vCPUs (AMD EPYC, Intel Xeon).", "r²SCAN+rVV10 elastic constants in VASP, 6 runs (98 to 101 atoms): 2,057 to 4,675 s each on 16 vCPUs (AMD EPYC, Intel Xeon).", "HSE06 levels in VASP, 4 runs (98 to 101 atoms): 388 to 651 s each on 16 vCPUs (AMD EPYC, Intel Xeon).", "r²SCAN optical spectrum in VASP, 4 runs (98 to 101 atoms): 1,028 to 1,644 s each on 16 vCPUs (AMD EPYC).", "r²SCAN response to a field in VASP (again, by damped steps, as the Born charges had missed their sum rule) (101 atoms): 3,292 s on 16 vCPUs (Intel Xeon)."]}